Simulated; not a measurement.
{"formula": "CoPt12Zn3", "space_group": "P4/mmm", "property": "altermagnetism and spin splitting", "method": {"name": "r²SCAN", "program": "dft", "known_error": "Its classing of a given order agreed with a second analysis for all 137 antiferromagnets in our tests, so it is as sure as the calculated order and structure."}, "notes": ["In the calculated order, spins are opposed in all of the Co–Co pairs at 3.89 Å and in none at 5.49 Å. The real crystal's pattern can be another.", "The values leave out spin–orbit coupling.", "The remaining notes are on the crystal's structure and ground state.", "r²SCAN can give a metal moments that are too large, or that the real one lacks, and can choose the wrong order."], "structure": {"cell": {"a": 3.885, "c": 15.571}, "sites": [["Co", "1a", 0, 0, 0], ["Pt", "1c", 0.5, 0.5, 0], ["Pt", "1d", 0.5, 0.5, 0.5], ["Pt", "2h", 0.5, 0.5, 0.2486], ["Pt", "4i", 0, 0.5, 0.1229], ["Pt", "4i", 0, 0.5, 0.3744], ["Zn", "1b", 0, 0, 0.5], ["Zn", "2g", 0, 0, 0.2499]], "relaxed_in": "r²SCAN", "starting_structure": "a calculated one from the Alexandria database"}, "values": {"is_altermagnet": false, "largest_spin_moment_within_a_sphere_μB": 2.34}, "ground_state": {"method": "r²SCAN", "program": "dft", "energy_above_hull_meV_per_atom": 0, "magnetic_order": "antiferromagnetic"}, "notes_on_the_results": {"notes": ["It isn't an altermagnet, since a translation takes one spin's atoms to the other's, which makes the two spins' bands the same at every k-point. None of the orders that were searched is one."]}}